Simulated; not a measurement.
{"formula": "CaMn4Sb12", "space_group": "Im-3", "property": "magnetic ground state among collinear orders", "method": {"name": "r²SCAN", "program": "dft", "known_error": "On metals of V to Ni other than oxides and halides in our tests, it told rightly whether a magnet has a net moment or is an antiferromagnet in 82 of 96, made strong magnets' net moments 14% too large on average, and gave moments to 13 of 22 that have no magnetic order. Its competing phases and elements may have used any of our builds. Put on one zero, their energies agreed within 0.13 meV per atom in nine of ten, but about one magnetic run in fifty ended in another state."}, "notes": ["The moments are spins alone, and a site's is that within a sphere whose radius is about 0.4 of its atom's shortest bond.", "The values with spin–orbit coupling rest on a further run, with no atom moved and the spins started along c. All the others leave it out.", "Plain r²SCAN's moments in the antiferromagnetic metals that we tested were about right where the measured ones are large, but 1 to 2 μB too high where those are about 2 μB or less. Plain r²SCAN also gives moments, small or large, to many metals that have no magnetic order."], "caution": "Some of these results are doubtful; see the notes after them.", "structure": {"cell": {"a": 9.596}, "sites": [["Ca", "2a", 0, 0, 0], ["Mn", "8c", 0.25, 0.25, 0.25], ["Sb", "24g", 0, 0.15, 0.3406]], "relaxed_in": "r²SCAN", "starting_structure": "a calculated one from the Alexandria database"}, "values": {"magnetic_order": "antiferromagnetic", "kind_of_order_is_decided_in_this_method": true, "net_moment_μB_per_formula_unit": 0.0, "site_moments_μB": {"Mn": [3.61, -3.61], "Sb": [0.11, -0.11, 0.07, -0.07, 0.0]}, "with_spin_orbit": {"sizes_of_spin_moments_μB": {"Mn": 3.62}}, "without_it_on_the_same_k_points": {"sizes_of_spin_moments_μB": {"Mn": 3.62}}, "list_of_orders": [{"order": "the ground state's order (spins opposed in 1/3 of the Mn–Mn pairs at 4.83 Å)", "energy_meV_per_magnetic_atom": -22}, {"order": "parallel spins", "energy_meV_per_magnetic_atom": 0}, {"order": "spins opposed in half of the Mn–Mn pairs at 4.83 Å", "energy_meV_per_magnetic_atom": 9.4}, {"order": "spins opposed in 2/3 of the Mn–Mn pairs at 4.83 Å", "energy_meV_per_magnetic_atom": 14.5}, {"order": "spins opposed in all of the Mn–Mn pairs at 4.83 Å", "energy_meV_per_magnetic_atom": 54}]}, "ground_state": {"method": "r²SCAN", "program": "dft", "energy_above_hull_meV_per_atom": 78}, "notes_on_the_results": {"notes": ["By their coarse meshes of k-points, the list's energies can be several meV off.", "Spins are opposed in 1/3 of the Mn–Mn pairs at 4.80 Å and in 2/3 at 6.79 Å. The spins form alternating (100) layers, 4.8 Å apart.", "This is the lowest state found from five collinear starts. The list's distances and energies, per Mn, are from rougher runs with fewer k-points, on the structure relaxed from parallel spins. With the two compared states relaxed and with the full k-points, this state lies 27 meV per Mn below parallel spins.", "In its magnetic order, a distortion strains the crystal by up to 0.3% and shifts atoms by up to 0.03 Å, which is averaged out in the structure that is given."]}}